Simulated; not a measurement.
{"formula": "Y3ScMg", "space_group": "C2/m", "property": "a calculation that gave no result", "of": {"calculation": "a calculation of field gradients", "settings": {"element": "Sc", "spin_orbit": false}}, "method": {"name": "a calculation of field gradients, for the crystal as relaxed in r²SCAN", "program": "dft"}, "notes": ["The remaining notes are on the crystal's structure and ground state.", "r²SCAN can give a metal moments that are too large, or that the real one lacks, and can choose the wrong order."], "structure": {"cell": {"a": 12.807, "b": 3.549, "c": 14.023, "beta": 110.61}, "sites": [["Y", "4i", 0.0118, 0, 0.3833], ["Y", "4i", 0.1211, 0, 0.9773], ["Y", "4i", 0.3856, 0, 0.794], ["Sc", "4i", 0.2906, 0, 0.4214], ["Mg", "4i", 0.3316, 0, 0.2017]], "relaxed_in": "r²SCAN", "starting_structure": "a calculated one from the Alexandria database"}, "ground_state": {"method": "r²SCAN", "program": "dft", "energy_above_hull_meV_per_atom": 60, "magnetic_order": "antiferromagnetic"}, "notes_on_the_results": {"notes": ["The electrons settled in another state when they were calculated again."]}, "run_times": {"this_calculation": ["r²SCAN single point with electric field gradients (20 atoms, 320 k-points, spin-polarised): 14 min on 16 vCPUs (AMD EPYC).", "r²SCAN single point with electric field gradients (20 atoms, 320 k-points, spin-polarised): 6.8 min on 32 vCPUs (Intel Xeon).", "Together these used 7.3 vCPU-hours."]}}